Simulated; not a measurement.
{"formula": "NaAmNb4O12", "space_group": "I4/mmm", "property": "relaxed structure and formation energy", "method": {"name": "r²SCAN", "program": "dft", "known_error": "On compounds of Pa to Cm in our tests, with or without rVV10, it missed over 50 measured formation enthalpies by 0.07 to 0.08 eV per atom and 147 volumes by 2.2% on average."}, "notes": ["DFT took every step of the relaxation. No distortion of lower symmetry was looked for, except any that an order of spins or orbitals brings, so the crystal may be unstable against one.", "The values with spin–orbit coupling rest on a further run, with no atom moved and the spins started along c. All the others leave it out. With Pa to Cm we haven't tested the coupling's effect on the formation energy against measurement, and it can differ much between functionals and between programs.", "The hull is built from a list of measured and predicted phases of these elements, in the same method. Most of those were relaxed by a learned potential and then loosely by DFT, which in a few left the potential's cell as it was.", "In our tests the cohesive energies of 22 transition metals missed by 0.4 eV per atom on average, and a compound carries its elements' errors in proportion.", "In our tests the cohesive energies of Th to Cm missed by up to 1 eV per atom.", "The density takes Am's mass number as 243.", "A label such as O1 counts that element's sites, in the structure's order.", "The formation energy is relative to bcc Na, distorted double hcp Am (antiferromagnetic in r²SCAN, unlike the real metal), bcc Nb and O₂ molecules.", "Nearly all the compounds of Am from which the hull is built are copies of like elements' compounds, so a missing competing phase is likelier than usual.", "A partly filled 5f shell has several states in r²SCAN, and a calculation can end in one that is up to 0.1 eV per atom above the lowest, with another gap and another ranking of the magnetic orders. In our tests against measurement, r²SCAN bound trivalent americium too weakly, by about 0.8 eV for each Am atom, and tetravalent by 0.4. So it can make americium divalent where it really isn't.", "The moments on americium are the spins alone, without the orbital moment. In trivalent americium, the usual kind, the orbital moment cancels the spin, so americium may really have no moment.", "Americium has no stable isotope, so this crystal is radioactive.", "Its two gaps alone don't show whether spin–orbit coupling has inverted the bands.", "With spin–orbit coupling a gap in r²SCAN is usually too narrow, unless the bands are inverted, so it needn't be nearer the real one than the gap without.", "r²SCAN can choose the wrong magnetic order, or give one to a crystal that really has none."], "caution": "Some of these results are doubtful; see the notes after them.", "structure": {"cell": {"a": 5.545, "c": 15.774}, "sites": [["Na", "2a", 0, 0, 0], ["Am", "2b", 0, 0, 0.5], ["Nb", "8g", 0, 0.5, 0.1285], ["O", "4c", 0, 0.5, 0], ["O", "4d", 0, 0.5, 0.25], ["O", "16m", 0.243, 0.243, 0.3868]], "relaxed_in": "r²SCAN", "before_relaxation": {"source": "a guess, made by putting other elements into another crystal's structure, with its cell estimated from like compounds, by learned potentials and a fit to DFT's volumes", "space_group": "I4/mmm", "cell": {"a": 5.538, "c": 15.804}, "sites": [["Na", "2a", 0, 0, 0], ["Am", "2b", 0, 0, 0.5], ["Nb", "8g", 0, 0.5, 0.129], ["O", "4c", 0, 0.5, 0], ["O", "4d", 0, 0.5, 0.25], ["O", "16m", 0.2418, 0.2418, 0.386]]}}, "values": {"formation_energy_eV_per_atom": -2.901, "energy_above_hull_meV_per_atom": 58, "cohesive_energy_eV_per_atom": 6.41, "band_gap_eV": 0.44, "density_g_per_cm3": 5.68, "volume_Å3_per_atom": 13.47, "magnetic_order": "ferromagnetic", "kind_of_order_is_decided_in_this_method": false, "net_moment_μB_per_formula_unit": 6.0, "formation_energy_with_spin_orbit_eV_per_atom": -2.906, "band_gap_with_spin_orbit_eV": 0.25, "dimensions_of_bonding": 3, "is_polar": false, "nearest_neighbours_Å": {"Nb–O": 1.92, "Am–O": 2.61, "Na–O": 2.69}, "neighbours": {"Na": "12 O (8 at 2.69 and 4 at 2.77 Å) [NaO₁₂ cuboctahedron]", "Am": "12 O (8 at 2.61 and 4 at 2.77 Å) [AmO₁₂ cuboctahedron]", "Nb": "6 O (1 at 1.92, 4 at 1.98 and 1 at 2.03 Å) [NbO₆ octahedron, angles 83 to 97°]", "O1": "2 Nb at 2.03 Å (180° apart), 2 Na at 2.77 Å and 2 Am at 2.77 Å", "O2": "2 Nb at 1.92 Å (180° apart)", "O3": "2 Nb at 1.98 Å (166° apart), 1 Am at 2.61 Å and 1 Na at 2.69 Å"}, "shortest_distances_of_other_pairs_Å": {"Na–Nb": 3.43, "Am–Nb": 3.43, "Nb–Nb": 3.83, "Na–Am": 3.92}, "lowest_mixture_of_other_formulas": [{"formula": "NaNb3O8", "space_group": "P2_1/c", "share_of_atoms": 0.667, "formation_energy_eV_per_atom": -2.847, "structure_is_by_analogy": true}, {"formula": "AmNbO4", "space_group": "C2/c", "share_of_atoms": 0.333, "formation_energy_eV_per_atom": -3.183, "structure_is_by_analogy": true}], "energy_above_that_mixture_meV_per_atom": 58}, "notes_on_the_results": {"notes": ["Another state ties with parallel spins, which are shown by convention.", "The lowest orders that were compared lie within 1 meV per magnetic atom of each other, so in this method the crystal would order only below about 10 K, if at all, unless other pairs of spins couple more strongly.", "Through its 12 O, Na shares faces with 4 Am and 8 Nb, and corners with 4 Na. Through its 12 O, Am shares faces with 4 Na and 8 Nb, and corners with 4 Am. Through its 6 O, Nb shares faces with 2 Na and 2 Am, and corners with 6 Nb (Nb–O–Nb 166 to 180°).", "Another structure of this formula, one built by analogy with a form of NaNdNb₄O₁₂, in space group Cmmm, lies 23 meV per atom above the crystal.", "The relaxed crystal is itself among the listed phases, one built by analogy with a form of NaNdNb₄O₁₂.", "The magnetic order is undecided, since the lowest states are too close to rank with confidence.", "The gap depends on the order: in r²SCAN and on the same k-points, another state, with opposed spins and no net moment, has a gap that is 0.07 eV wider.", "Whether the band gap is direct is left open, since the calculated cell is nearly 4 copies of a smaller one, whose bands it folds together. r²SCAN puts the filled 5f levels of americium too high and the empty ones too low, so the real gap may be much wider than r²SCAN's, as it was by 1.5 to 2 eV in our tests of three dioxides."]}, "run_times": {"relaxation_and_ground_state": ["r²SCAN single point, 6 runs (spin-polarised): from 41 s (18 atoms, 32 k-points) to 1.8 min (18 atoms, 147 k-points) on 4 vCPUs (Intel Xeon), summing to 6.4 min.", "r²SCAN single point, 5 runs (spin-polarised): from 33 s (18 atoms, 288 k-points) to 6.3 min (36 atoms, 144 k-points) on 16 vCPUs (Intel Xeon), summing to 9.5 min.", "r²SCAN relaxation, 2 runs (18 atoms, spin-polarised, 6 steps): 61 s (72 k-points) and 3.0 min (147 k-points) on 16 vCPUs (Intel Xeon).", "r²SCAN single point with band energies, 3 runs (18 atoms, spin-polarised): from 26 s (75 k-points, bands at 17 k-points) to 46 s (288 k-points, bands at 12 k-points) on 16 vCPUs (Intel Xeon), summing to 2.0 min.", "r²SCAN+SOC single point with band energies, 2 runs (18 atoms, 75 k-points): 2.4 min (bands at 17 k-points) and 5.0 min (with a search for the band edges over many further k-points) on 16 vCPUs (Intel Xeon).", "Together these used 6.5 vCPU-hours."]}}